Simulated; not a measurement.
{"formula": "La5MgTe8", "space_group": "I-4", "property": "orbital make-up of the electronic states", "method": {"name": "r²SCAN+rVV10, with Löwdin's projections of the states", "program": "our DFT code", "known_error": "In our tests on 61 crystals, our DFT code and VASP agreed within 0.05 eV on a centre and 1 point on a share nine times in ten, but another choice of orbitals often changes a share by 10 to 60% of itself, and typically moves a centre by 0.1 eV, or by 0.3 for an early metal's d and 0.7 for a metal's p."}, "notes": ["Our DFT code projects the states on free atoms' orbitals, made orthogonal by Löwdin's method, and our own script averages over energy, so counts and shares are approximate.", "A shell's centre is the mean energy of the middle 80% of its filled states, over all its element's atoms, and its marks are the means around their 10% and 90% points. Its count includes its share of the bonds, so a formally empty shell has one too.", "Energies are from the Fermi level, and states are counted down to −12 eV, or −17 for La 5d, Te 5s and Te 5p. A shell may have gaps between its marks, so its centre is a mean and needn't be a level. Weight in a distant band can pull a mark far out, and the centre too.", "Densities of states are of both spins, and are converged to about 5%, except beside narrow peaks and in dips. Those at the Fermi level are averaged over about 0.1 eV, so beside a steep edge they take in its tail.", "The rest of the states lies in shells that aren't named, such as most elements' outer s, or in no orbital, as between the atoms. Most metals' empty p shells aren't projected on, so their neighbours' counts and shares take in part of that weight.", "The d shell of La is wide enough to take in part of the neighbours' states, so its weight in the filled states and at the Fermi level can be too high.", "The f shell of La is empty in the free atom, so its count is mixed in from other states, and its weight in the filled states and at the Fermi level depends much on the projection.", "These states are calculated without spin–orbit coupling, which would split Te 5p."], "values": {"filled_shells": {"La 5d": {"electrons_per_atom": 2.0, "centre_eV": null, "lower_mark_eV": null, "upper_mark_eV": -1.7}, "La 4f": {"electrons_per_atom": 0.2, "centre_eV": -2.72, "lower_mark_eV": -4.6, "upper_mark_eV": -0.6}, "Te 5s": {"electrons_per_atom": 1.7, "centre_eV": -12.09, "lower_mark_eV": -12.6, "upper_mark_eV": -11.1}, "Te 5p": {"electrons_per_atom": 4.5, "centre_eV": -3.74, "lower_mark_eV": -5.2, "upper_mark_eV": -2.3}}, "states_at_the_fermi_level_per_eV_per_atom": 0.49, "mean_states_per_eV_per_atom_in_ranges_from_the_fermi_level": {"−1.5 to 0 eV": 0.048, "−0.3 to 0 eV": 0.23, "0 to 0.3 eV": 0.91, "0 to 1.5 eV": 3.72}, "shares_at_the_fermi_level_percent": {"La 5d": 63, "La 4f": 16, "Te 5p": 7, "Te 5s": 2, "the rest": 12}, "states_at_the_fermi_level_per_eV_per_atom_of_its_element": {"La 5d": 0.87, "La 4f": 0.22, "Te 5s": 0.013, "Te 5p": 0.064}}, "structure": {"cell": {"a": 9.532, "c": 9.822}, "sites": [["La", "2a", 0, 0, 0], ["La", "8g", 0.1258, 0.2522, 0.6159], ["Mg", "2c", 0, 0.5, 0.25], ["Te", "8g", 0.0635, 0.1924, 0.2918], ["Te", "8g", 0.0803, 0.3212, 0.937]], "relaxed_in": "r²SCAN+rVV10", "starting_structure": "a calculated one from the Alexandria database"}, "ground_state": {"method": "r²SCAN+rVV10", "program": "our DFT code", "energy_above_hull_meV_per_atom": 47, "magnetic_order": "none"}, "notes_on_the_results": {"notes": ["Part of La 5d lies far down, among the s bands, which pull its lower mark down to −10.2 eV, and can pull its centre too, which comes out at −4.15 eV, so neither is given as a value.", "Within 1.5 eV of the Fermi level the density of states, per eV and atom and averaged over about 0.1 eV, is highest (12.70) at +1.15 eV. It stays above half of that from +0.98 to +1.28 eV. Unaveraged, it is under 0.002, as in a gap or a very light band, from about −1.73 to −0.43 eV.", "The remaining notes are on the crystal's structure and ground state.", "The ground state's Fermi level lies about 0.4 eV above a gap of about 1.3 eV, with 1 electron between them for every 14 atoms."]}, "run_times": {"this_property": ["Our DFT code, r²SCAN+rVV10 single point with density of states (14 atoms, 6×6×6 k-mesh, 10×10×10 k-mesh for the density of states): 2.6 min on 16 vCPUs (Intel Xeon)."]}}